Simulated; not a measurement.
{"formula": "Co5Si3", "space_group": "P6_3/mcm", "property": "plasma frequency and Fermi velocity", "method": {"name": "r²SCAN", "program": "The DFT code and BoltzTraP2 26.3.1", "known_error": "In our tests on 28 metals, its plasma frequencies missed the measured ones by 13% in the median and were mostly too high, most of all in the magnets Fe and FeSn, at 1.7 and 2.6 times the measured."}, "notes": ["BoltzTraP2 interpolated the bands from 264 irreducible k-points. The sums over the Fermi surface are at 300 K, without spin–orbit coupling. The plasma frequency is Drude's, unscreened. All electrons are taken to have one mean free path λ, which isn't calculated. Correlations that make electrons heavier are left out.", "These are the figures of the magnetic order that is given, and can change much with that order.", "The remaining notes are on the crystal's structure and ground state.", "r²SCAN puts the magnetic metals Cr, Fe and Co too low in energy beside many of their compounds, so one that has been made can seem unstable, most of all where that element is among its competing phases.", "r²SCAN can give a metal moments that are too large, or that the real one lacks, and can choose the wrong order."], "caution": "The crystal's structure or ground state is in some doubt; see the notes after the results.", "structure": {"cell": {"a": 6.606, "c": 4.627}, "sites": [["Co", "4d", "1/3", "2/3", 0], ["Co", "6g", 0.2548, 0, 0.25], ["Si", "6g", 0.6092, 0, 0.25]], "relaxed_in": "r²SCAN", "starting_structure": "a calculated one from the Alexandria database"}, "values": {"plasma_frequency_eV": 3.11, "rms_fermi_velocity_1e5_m_per_s": 2.61, "resistivity_times_mean_free_path_1e-16_ohm_m2": 17.2, "lowest_plasma_frequency_eV": 2.41, "highest_plasma_frequency_eV": 4.16, "resistivity_times_mean_free_path_along_best_axis_1e-16_ohm_m2": 8.8, "resistivity_times_mean_free_path_along_worst_axis_1e-16_ohm_m2": 32.8, "spin_polarisation_of_current_percent": 60}, "ground_state": {"method": "r²SCAN", "program": "dft", "energy_above_hull_meV_per_atom": 47, "magnetic_order": "ferromagnetic"}, "notes_on_the_results": {"notes": ["The plasma frequency is 2.41 eV in the ab plane and 4.16 along c, with a root mean square of 3.11.", "The resistivity times λ is 32.8 × 10⁻¹⁶ Ω m² in the ab plane and 8.80 along c, with a harmonic mean of 17.2.", "The mean plasma frequency is 2.77 eV for the majority spin and 1.40 eV for the minority spin, which add in squares. In these sums the two spins have 0.15 and 0.45 states per eV and atom, with root-mean-square velocities of 4.69 and 1.35 × 10⁵ m/s. With one relaxation time, the current's spin polarisation is 60%, in favour of the majority spin.", "The remaining notes are on the crystal's structure and ground state.", "Another structure of this formula, one built by analogy in space group Pbam, lies 41 meV per atom below the crystal."]}, "run_times": {"this_property": ["r²SCAN single point with band energies, 5 runs (16 atoms, 704 k-points, spin-polarised): from 22 s (bands at 48 k-points) to 62 s (bands at 320 k-points) on 16 vCPUs (AMD EPYC), summing to 3.4 min.", "BoltzTraP2, band interpolation and Boltzmann transport, 3 runs (16 atoms, 17 bands): from 8 s (112 irreducible k-points) to 10 s (264 irreducible k-points) on 4 vCPUs (AMD EPYC), summing to 27 s.", "Together these used 55 vCPU-minutes."]}}